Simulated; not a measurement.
{"formula": "Ag2NiCr2Se6", "space_group": "C2/m", "property": "phonon spectrum", "method": {"name": "harmonic phonons by finite displacements in r²SCAN", "program": "The DFT code for the forces and phonopy 4.13 for the interpolation, with our own scripts for the force constants and sums", "known_error": "In our tests on crystals that r²SCAN makes magnetic metals, the highest optical frequency at Γ, without any longitudinal shift, was typically 4% from the measured one and at worst 19% (12 crystals), but it gave a stable ferromagnet (hcp Co) a large imaginary mode in two programs."}, "notes": ["The force constants are from frozen waves at 6 distinct wavevectors, on a superlattice that is at least 12 Å across. The softest waves were calculated again with more k-points.", "The electrons are smeared by 0.15 eV, which weakens any anomaly that comes from the Fermi surface.", "The sums over the modes are given whether or not the crystal survives to each temperature, and leave out anharmonicity, thermal expansion, the electrons' part and the spins' part.", "The k-points can move a metal's low modes far: in our tests a denser mesh raised one by half in one metal, and made a large imaginary one real in another.", "An instability that the Fermi surface causes between the calculated wavevectors could be missed, as could a weak one to a uniform strain.", "The Debye temperature is that of a Debye spectrum with the same mean frequency, and can lie far from the usual one, which rests on the sound waves.", "Wavevectors q are in the reciprocal axes of the conventional cell. After ≡ comes the shortest equivalent one.", "The remaining notes are on the crystal's structure and ground state.", "r²SCAN can give a metal moments that are too large, or that the real one lacks, and can choose the wrong order."], "caution": "Some of these results are doubtful; see the notes after them.", "values": {"has_imaginary_modes": false, "highest_frequency_cm-1": 282, "optical_frequencies_at_gamma_cm-1": [47, 47, 53, 58, 80, 86, 109, 114, 119, 126, 129, 134, 134, 145, 154, 154, 155, 162, 168, 172, 183, 222, 228, 237, 237, 246, 250, 252, 262, 282], "frequencies_at_zone_boundary_cm-1": {"q = (0, 0, 1/2)": [16, 22, 46, 48, 49, 49, 73, 76, 86, 94, 114, 118, 122, 136, 138, 138, 141, 150, 156, 159, 162, 168, 171, 185, 222, 227, 234, 237, 245, 251, 251, 262, 282], "q = (1/2, 1/2, 1/2)": [35, 38, 44, 46, 65, 72, 76, 79, 81, 92, 100, 105, 127, 129, 130, 136, 146, 148, 148, 157, 165, 167, 172, 183, 228, 234, 241, 244, 250, 250, 258, 259, 278], "q = (1/2, 1/2, 0)": [39, 39, 48, 49, 60, 62, 82, 83, 90, 92, 95, 108, 118, 122, 134, 137, 147, 148, 154, 154, 167, 168, 175, 184, 226, 230, 238, 244, 247, 250, 256, 264, 277], "q = (1, 0, 1/2) ≡ (0, 1, 1/2)": [39, 40, 48, 52, 56, 75, 81, 83, 88, 93, 96, 102, 102, 121, 138, 139, 145, 151, 152, 154, 164, 172, 176, 183, 233, 237, 238, 241, 242, 250, 252, 264, 274], "q = (1, 0, 0) ≡ (0, 1, 0)": [39, 40, 43, 46, 57, 62, 76, 83, 100, 100, 102, 108, 112, 116, 132, 132, 148, 151, 154, 158, 166, 168, 171, 182, 235, 237, 238, 240, 244, 253, 257, 268, 277]}, "dispersion_cm-1": {"(ζ, 0, 0)": {"ζ = 0": [0, 0, 0, 47, 47, 53, 58, 80, 86, 109, 114, 119, 126, 129, 134, 134, 145, 154, 155, 155, 162, 168, 172, 183, 222, 228, 237, 237, 246, 250, 252, 262, 282], "ζ = 1/2*": [39, 43, 48, 52, 55, 70, 75, 82, 87, 92, 96, 106, 113, 132, 133, 139, 144, 145, 154, 160, 166, 169, 177, 180, 227, 230, 237, 240, 248, 250, 253, 269, 277], "ζ = 1": [39, 40, 43, 46, 57, 62, 76, 83, 100, 100, 102, 108, 112, 116, 132, 132, 148, 151, 154, 158, 166, 168, 171, 182, 235, 237, 238, 240, 244, 253, 257, 268, 277]}, "(0, ζ, 0)": {"ζ = 0": [0, 0, 0, 47, 47, 53, 58, 80, 86, 109, 114, 119, 126, 129, 134, 134, 145, 154, 155, 155, 162, 168, 172, 183, 222, 228, 237, 237, 246, 250, 252, 262, 282], "ζ = 1/2*": [13, 35, 44, 45, 47, 55, 65, 78, 90, 105, 110, 111, 121, 129, 138, 138, 142, 145, 151, 158, 164, 166, 174, 182, 229, 235, 238, 240, 251, 253, 254, 259, 277], "ζ = 1": [39, 40, 43, 46, 57, 62, 76, 83, 100, 100, 102, 108, 112, 116, 132, 132, 148, 151, 154, 158, 166, 168, 171, 182, 235, 237, 238, 240, 244, 253, 257, 268, 277]}, "(0, 0, ζ)": {"ζ = 0": [0, 0, 0, 47, 47, 53, 58, 80, 86, 109, 114, 119, 126, 129, 134, 134, 145, 154, 155, 155, 162, 168, 172, 183, 222, 228, 237, 237, 246, 250, 252, 262, 282], "ζ = 1/4*": [11, 15, 43, 47, 50, 51, 54, 79, 86, 104, 114, 120, 123, 133, 133, 139, 141, 152, 156, 159, 160, 167, 171, 184, 222, 228, 235, 237, 246, 250, 252, 262, 282], "ζ = 1/2": [16, 22, 46, 48, 49, 49, 73, 76, 86, 94, 114, 118, 122, 136, 138, 138, 141, 150, 156, 159, 162, 168, 171, 185, 222, 227, 234, 237, 245, 251, 251, 262, 282]}}, "density_of_states": {"bin_width_cm-1": 20, "percent_of_modes": [0, 4, 11, 7, 9, 7, 10, 11, 11, 2, 0, 10, 12, 5, 0]}, "mean_frequency_cm-1": 148, "mean_frequency_by_element_cm-1": {"Ag": 65, "Ni": 223, "Cr": 212, "Se": 141}, "debye_temperature_of_the_mean_frequency_K": 283, "widest_gap_cm-1": 37, "branch_groups": [{"branches": 24, "range_cm-1": [0, 185], "kinetic_energy_percent": {"Se": 67, "Ag": 25}}, {"branches": 9, "range_cm-1": [222, 282], "kinetic_energy_percent": {"Cr": 52, "Ni": 27, "Se": 21}}], "zero_point_energy_meV_per_atom": 27.4, "vibrational_free_energy_meV_per_atom": {"50 K": 26, "100 K": 21, "200 K": -2, "298 K": -36, "600 K": -185, "1000 K": -441}, "vibrational_entropy_J_per_K_mol_atoms": {"50 K": 5.8, "100 K": 14.9, "200 K": 28.8, "298 K": 38.0, "600 K": 55.0, "1000 K": 67.6}, "isochoric_heat_capacity_J_per_K_mol_atoms": {"50 K": 9.2, "100 K": 17.1, "200 K": 22.3, "298 K": 23.7, "600 K": 24.6, "1000 K": 24.8}, "isochoric_specific_heat_at_298_K_J_per_g_K": 0.306, "mean_on_site_force_constant_N_per_m": {"Ag": 33, "Ni": 188, "Cr": 151, "Se": 106}, "rms_displacement_along_one_axis_at_298_K_Å": null, "rms_displacement_along_one_axis_at_0_K_Å": null, "rms_displacement_by_axis_at_298_K_Å": null}, "structure": {"cell": {"a": 6.316, "b": 10.819, "c": 6.885, "beta": 106.41}, "sites": [["Ag", "4g", 0, 0.173, 0], ["Ni", "2c", 0, 0, 0.5], ["Cr", "4h", 0, 0.3341, 0.5], ["Se", "4i", 0.248, 0, 0.2923], ["Se", "8j", 0.2237, 0.1617, 0.7071]], "relaxed_in": "r²SCAN", "starting_structure": "a calculated one from the Alexandria database"}, "ground_state": {"method": "r²SCAN", "program": "dft", "energy_above_hull_meV_per_atom": 47, "magnetic_order": "antiferromagnetic"}, "notes_on_the_results": {"notes": ["No mode is imaginary at the wavevectors that were calculated. Between them the interpolation dips to 6i cm⁻¹ in a few modes, which is probably its own error. Calculated directly at q = (0, 1/4, 0), where it gave 6i, the lowest mode is 10 cm⁻¹.", "The zone's boundary is listed only where a wave doubles the cell. The softest mode there has 76% of its kinetic energy on Se and 13% on Cr, and moves the atoms mostly along a.", "The displacements are unsettled and may be far off, and the sums at 50 to 200 K are less sure than the rest, since they rest on the longest waves, which the interpolation makes too soft.", "It's calculated as a metal, without LO–TO splitting, so if the real crystal has a gap, the top of each band of modes may be too low.", "The forces are those of its calculated antiferromagnetic order at 0 K.", "The dispersion's lines are in the reciprocal axes of the conventional cell, and run from Γ up to the wave that doubles the primitive cell. A point with * is interpolated, which is least sure for the lowest branches, and can make a real mode imaginary. Here the interpolation may well make the lowest modes too soft.", "The remaining notes are on the crystal's structure and ground state.", "The ground state's bands, in r²SCAN, touch or overlap only slightly, and that functional can close a real gap."]}, "run_times": {"this_property": ["r²SCAN single point, 102 runs (spin-polarised): from 63 s (22 atoms, 128 k-points) to 20 min (44 atoms, 168 k-points) on 16 vCPUs, summing to 9.0 h.", "r²SCAN single point, 10 runs (88 atoms, 42 k-points, spin-polarised): 5.8 to 10 min each on 32 vCPUs, summing to 84 min.", "phonopy, phonon spectrum and thermal properties from given force constants (11 atoms): 2 s on 4 vCPUs (Intel Xeon).", "phonopy, phonon density of states from given force constants (11 atoms): 2 s on 4 vCPUs (Intel Xeon).", "phonopy, phonon dispersion from given force constants (11 atoms): 1 s on 4 vCPUs (Intel Xeon).", "Together these used 189 vCPU-hours."]}}